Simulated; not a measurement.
{"formula": "MnO", "space_group": "Fm-3m", "property": "the elastic constants, and the bulk, shear and Young's moduli", "method": {"name": "small strains, starting from the crystal as relaxed in r²SCAN+D4", "program": "our DFT code", "run_in": "r²SCAN+D4", "as_run": ["Our DFT code strained the relaxed crystal, in r²SCAN+D4."], "in_general": "The cell is strained slightly along each independent direction, its atoms are relaxed, and the elastic constants are read from the stresses, in the ground state's own method and magnetic order. The moduli are Hill's means for a dense polycrystal at 0 K. They say how a perfect crystal gives at first, and nothing of when it yields or breaks. Our DFT code, VASP or ABINIT gives the forces and stresses, and our own scripts fit the constants to them. Outside our DFT code they also relax the atoms, and they correct VASP's stress for its cutoff."}, "notes": ["Our DFT code strained the relaxed crystal, in r²SCAN+D4."], "values": {"bulk_modulus_in_GPa": 168, "shear_modulus_in_GPa": 63, "Young's_modulus_in_GPa": 168}, "structure": {"cell": {"a": 4.403}, "sites": [["Mn", "4a", 0, 0, 0], ["O", "4b", 0.5, 0.5, 0.5]], "relaxed_in": "r²SCAN+D4", "starting_structure": "a measured one from the Crystallography Open Database"}, "notes_on_the_results": {"notes": ["Elastic constants in GPa (atoms relaxed under strains of about 1%, averaged over magnetic domains): C₁₁ = 235, C₁₂ = 134, C₄₄ = 73.0.", "A polycrystal, by Hill's mean: bulk modulus 168 GPa, shear modulus 63.0 GPa, Young's modulus 168 GPa, Poisson's ratio 0.33.", "A scan of these strained cells with the program dftd4 found no sharp step in D4."]}, "run_times": {"this_calculation": ["Our DFT code, r²SCAN+D4 relaxation in a fixed cell for the elastic constants, 4 runs (4 atoms, 500 k-points, spin-polarised, 1 step): 3 to 5 s each on 16 vCPUs, summing to 15 s.", "Our DFT code, r²SCAN+D4 relaxation in a fixed cell for the elastic constants (4 atoms, 500 k-points, spin-polarised, 1 step): 4 s on 4 vCPUs (Intel Xeon).", "dftd4, D4 dispersion coefficients under strain (4 atoms): 2 s on 4 vCPUs (AMD EPYC).", "Together these used 4.4 vCPU-minutes."]}}